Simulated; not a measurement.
{"formula": "PF5", "space_group": "P6_3/mmc", "property": "relaxed structure and formation energy", "method": {"name": "r²SCAN+rVV10", "program": "dft", "known_error": "On crystals of molecules or chains in our tests, it missed measured formation enthalpies by 0.07 eV per atom and volumes by 3% on average; but in 131 F-rich crystals, r²SCAN+rVV10, mostly without a U, made every volume smaller than the measured one, by 6% on average. Its competing phases and elements may have used any of our builds. Put on one zero, their energies agreed within 0.13 meV per atom in nine of ten, but about one magnetic run in fifty ended in another state."}, "notes": ["A learned potential took the relaxation's first steps, and DFT finished it. No distortion of lower symmetry was looked for, except any that an order of spins or orbitals brings, so the crystal may be unstable against one.", "The hull is built from a list of measured and predicted phases of these elements, in the same method. Most of those were relaxed by a learned potential and then loosely by DFT, which in a few left the potential's cell as it was.", "The cohesive energy is relative to free atoms, and not to free molecules.", "A label such as F1 counts that element's sites, in the structure's order.", "The formation energy is relative to black P (measured enthalpies usually start from red P or else from white P, which lies higher) and F₂ molecules.", "In a crystal of molecules, the gap in r²SCAN+rVV10 was typically 35 to 45% narrower than by G₀W₀ in our tests."], "caution": "Some of these results are doubtful; see the notes after them.", "structure": {"cell": {"a": 5.397, "c": 5.934}, "sites": [["P", "2c", "1/3", "2/3", 0.25], ["F", "4f", "1/3", "2/3", 0.5186], ["F", "6h", 0.169, 0.338, 0.25]], "relaxed_in": "r²SCAN+rVV10", "before_relaxation": {"source": "a calculated one from the Materials Project", "space_group": "P6_3/mmc", "cell": {"a": 5.447, "c": 6.025}, "sites": [["P", "2c", "1/3", "2/3", 0.25], ["F", "4f", "1/3", "2/3", 0.5149], ["F", "6h", 0.1704, 0.3408, 0.25]]}}, "values": {"formation_energy_eV_per_atom": -2.827, "energy_above_hull_meV_per_atom": 0, "cohesive_energy_eV_per_atom": 4.16, "band_gap_eV": 8.51, "gap_is_direct": true, "least_direct_gap_eV": 8.51, "density_g_per_cm3": 2.8, "volume_Å3_per_atom": 12.47, "magnetic_order": "none", "dimensions_of_bonding": 0, "is_polar": false, "nearest_neighbours_Å": {"P–F": 1.54}, "neighbours": {"P": "5 F (3 at 1.54 and 2 at 1.59 Å)", "F1": "1 P at 1.59 Å", "F2": "1 P at 1.54 Å"}, "lowest_mixture_of_other_formulas": [{"formula": "P2F7", "space_group": "P2_1/m", "share_of_atoms": 0.75, "formation_energy_eV_per_atom": -2.537, "structure_is_by_analogy": true}, {"formula": "F2", "space_group": "Cmce", "share_of_atoms": 0.25, "formation_energy_eV_per_atom": -0.092, "structure_is_from": "the Materials Project"}], "energy_above_that_mixture_meV_per_atom": -901}, "notes_on_the_results": {"notes": ["The strongest bonds, judged by their lengths, form separate PF₅ groups, and the shortest contact between those is F–F at 2.74 Å.", "Learned potentials relaxed some other structures of this formula and put them higher, and DFT didn't calculate them, so one may still be lower.", "No moments survive from a start with parallel spins.", "The band gap is direct, at Γ."]}, "run_times": {"relaxation_and_ground_state": ["r²SCAN+rVV10 single point (12 atoms, 100 k-points, spin-polarised): 8 s on 4 vCPUs (AMD EPYC).", "r²SCAN+rVV10 relaxation (12 atoms, 100 k-points, 9 steps): 12 s on 4 vCPUs (AMD EPYC).", "r²SCAN+rVV10 relaxation (12 atoms, 7×7×7 k-mesh, 2 steps): 5 s on 16 vCPUs (AMD EPYC).", "r²SCAN+rVV10 single point with band energies, 2 runs (12 atoms, 100 k-points): 7 s (bands at 3 k-points) and 8 s (bands at 58 k-points) on 4 vCPUs (AMD EPYC).", "Together these used 3.7 vCPU-minutes."]}}